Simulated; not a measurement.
{"formula": "ThB6", "space_group": "Pm-3m", "property": "orbital make-up of the electronic states", "method": {"name": "r²SCAN, with Löwdin's projections of the states", "program": "our DFT code", "known_error": "In our tests on 61 crystals, our DFT code and VASP agreed within 0.05 eV on a centre and 1 point on a share nine times in ten, but another choice of orbitals often changes a share by 10 to 60% of itself, and typically moves a centre by 0.1 eV, or by 0.3 for an early metal's d and 0.7 for a metal's p."}, "notes": ["Our DFT code projects the states on free atoms' orbitals, made orthogonal by Löwdin's method, and our own script averages over energy, so counts and shares are approximate.", "A shell's centre is the mean energy of the middle 80% of its filled states, over all its element's atoms, and its marks are the means around their 10% and 90% points. Its count includes its share of the bonds, so a formally empty shell has one too.", "Energies are from the Fermi level, and states are counted down to −12 eV, or −17 for Th 6d and B 2p. A shell may have gaps between its marks, so its centre is a mean and needn't be a level. Weight in a distant band can pull a mark far out, and the centre too.", "Densities of states are of both spins, and are converged to about 5%, except beside narrow peaks and in dips. Those at the Fermi level are averaged over about 0.1 eV, so beside a steep edge they take in its tail.", "The rest of the states lies in shells that aren't named, such as most elements' outer s, or in no orbital, as between the atoms. Most metals' empty p shells aren't projected on, so their neighbours' counts and shares take in part of that weight.", "The d shell of Th is wide enough to take in part of the neighbours' states, so its weight in the filled states and at the Fermi level can be too high.", "The f shell of Th is empty in the free atom, so its count is mixed in from other states, and its weight in the filled states and at the Fermi level depends much on the projection.", "These states are calculated without spin–orbit coupling, which would split Th 5f and Th 6d."], "values": {"filled_shells": {"Th 6d": {"electrons_per_atom": 2.0, "centre_eV": -5.18, "lower_mark_eV": -10.7, "upper_mark_eV": -0.8}, "Th 5f": {"electrons_per_atom": 0.8, "centre_eV": -2.3, "lower_mark_eV": -6.7, "upper_mark_eV": -0.2}, "B 2p": {"electrons_per_atom": 2.4, "centre_eV": -6.34, "lower_mark_eV": -12.4, "upper_mark_eV": -3.0}}, "states_at_the_fermi_level_per_eV_per_atom": 0.2, "mean_states_per_eV_per_atom_in_ranges_from_the_fermi_level": {"−1.5 to 0 eV": 0.13, "−0.3 to 0 eV": 0.19, "0 to 0.3 eV": 0.27, "0 to 1.5 eV": 0.32}, "shares_at_the_fermi_level_percent": {"B 2p": 39, "Th 5f": 37, "Th 6d": 20, "the rest": 4}, "states_at_the_fermi_level_per_eV_per_atom_of_its_element": {"Th 6d": 0.28, "Th 5f": 0.52, "B 2p": 0.091}}, "structure": {"cell": {"a": 4.108}, "sites": [["Th", "1a", 0, 0, 0], ["B", "6f", 0.1976, 0.5, 0.5]], "relaxed_in": "r²SCAN", "starting_structure": "a calculated one from the Materials Project"}, "ground_state": {"method": "r²SCAN", "program": "our DFT code", "energy_above_hull_meV_per_atom": 0, "magnetic_order": "none"}, "notes_on_the_results": {"notes": ["Within 1.5 eV of the Fermi level the density of states, per eV and atom and averaged over about 0.1 eV, is highest (0.47) at the upper end of that range. Within 1.5 eV of the Fermi level it is lowest (0.088) at the lower end of that range."]}, "run_times": {"this_property": ["Our DFT code, r²SCAN single point with density of states (7 atoms, 9×9×9 k-mesh, 16×16×16 k-mesh for the density of states): 8 s on 4 vCPUs (AMD EPYC)."]}}